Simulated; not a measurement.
{"formula": "Y3Sc2Mg", "space_group": "P4/mmm", "property": "orbital make-up of the electronic states", "method": {"name": "r²SCAN, with Löwdin's projections of the states", "program": "our DFT code", "known_error": "In our tests on 61 crystals, our DFT code and VASP agreed within 0.05 eV on a centre and 1 point on a share nine times in ten, but another choice of orbitals often changes a share by 10 to 60% of itself, and typically moves a centre by 0.1 eV, or by 0.3 for an early metal's d and 0.7 for a metal's p."}, "notes": ["Our DFT code projects the states on free atoms' orbitals, made orthogonal by Löwdin's method, and our own script averages over energy, so counts and shares are approximate.", "A shell's centre is the mean energy of the middle 80% of its filled states, over all its element's atoms, and its marks are the means around their 10% and 90% points. Its count includes its share of the bonds, so a formally empty shell has one too.", "Energies are from the Fermi level, and states are counted down to −17 eV. A shell may have gaps between its marks, so its centre is a mean and needn't be a level. Weight in a distant band can pull a mark far out, and the centre too.", "Densities of states are of both spins, and are converged to about 5%, except beside narrow peaks and in dips. Those at the Fermi level are averaged over about 0.1 eV, so beside a steep edge they take in its tail.", "The rest of the states lies in shells that aren't named, such as most elements' outer s, or in no orbital, as between the atoms. Most metals' empty p shells aren't projected on, so their neighbours' counts and shares take in part of that weight.", "The d shells of Y and Sc are wide enough to take in part of the neighbours' states, so their weight in the filled states and at the Fermi level can be too high.", "The remaining notes are on the crystal's structure and ground state.", "r²SCAN can give a metal moments that are too large, or that the real one lacks, and can choose the wrong order."], "caution": "The crystal's structure or ground state is in some doubt; see the notes after the results.", "structure": {"cell": {"a": 3.662, "c": 12.854}, "sites": [["Y", "1a", 0, 0, 0], ["Y", "2g", 0, 0, 0.3357], ["Sc", "2h", 0.5, 0.5, 0.1706], ["Mg", "1d", 0.5, 0.5, 0.5]], "relaxed_in": "r²SCAN", "starting_structure": "a calculated one from the Alexandria database"}, "values": {"filled_shells": {"Y 4d": {"electrons_per_atom": 2.3, "centre_eV": -1.05, "lower_mark_eV": -2.4, "upper_mark_eV": -0.3}, "Sc 3d": {"electrons_per_atom": 1.7, "centre_eV": -0.81, "lower_mark_eV": -1.9, "upper_mark_eV": -0.2}}, "states_at_the_fermi_level_per_eV_per_atom": 0.75, "mean_states_per_eV_per_atom_in_ranges_from_the_fermi_level": {"−1.5 to 0 eV": 1.08, "−0.3 to 0 eV": 0.92, "0 to 0.3 eV": 0.98, "0 to 1.5 eV": 1.3}, "shares_at_the_fermi_level_percent": {"Y 4d": 41, "Sc 3d": 36, "the rest": 23}, "states_at_the_fermi_level_per_eV_per_atom_of_its_element": {"Y 4d": 0.62, "Sc 3d": 0.81}}, "ground_state": {"method": "r²SCAN", "program": "our DFT code", "energy_above_hull_meV_per_atom": 54, "magnetic_order": "ferrimagnetic", "kind_of_order_is_decided_in_this_method": false}, "notes_on_the_results": {"notes": ["Within 1.5 eV of the Fermi level the density of states, per eV and atom and averaged over about 0.1 eV, is highest (1.74) at +0.75 eV. Within 1.5 eV of the Fermi level it is lowest (0.71) at −0.05 eV.", "The remaining notes are on the crystal's structure and ground state.", "The magnetic order is undecided, since the lowest states are too close to rank with confidence."]}, "run_times": {"this_property": ["Our DFT code, r²SCAN single point with density of states (6 atoms, 300 k-points, 1,620-point k-mesh for the density of states, spin-polarised): 36 s on 16 vCPUs (AMD EPYC)."]}}